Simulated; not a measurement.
{"formula": "Na4Cr2O8·3H2O", "space_group": "Fdd2", "property": "orbital make-up of the electronic states", "method": {"name": "r²SCAN, with Löwdin's projections of the states", "program": "our DFT code", "known_error": "In our tests on 61 crystals, our DFT code and VASP agreed within 0.05 eV on a centre and 1 point on a share nine times in ten, but another choice of orbitals often changes a share by 10 to 60% of itself, and typically moves a centre by 0.1 eV, or by 0.3 for an early metal's d and 0.7 for a metal's p."}, "notes": ["Our DFT code projects the states on free atoms' orbitals, made orthogonal by Löwdin's method, and our own script averages over energy, so counts and shares are approximate.", "A shell's centre is the mean energy of the middle 80% of its filled states, over all its element's atoms, and its marks are the means around their 10% and 90% points. Its count includes its share of the bonds, so a formally empty shell has one too.", "What a shell has below the lowest energy that is counted, as in the 2s bands of N, O and F, is left out, so its count can be short.", "Energies are from the valence-band top, and states are counted down to −12 eV. A shell may have gaps between its marks, so its centre is a mean and needn't be a level. Weight in a distant band can pull a mark far out, and the centre too.", "The shares of the highest filled and the lowest empty state are means over any states that are degenerate with them. Those within 0.3 eV can differ, since a flatter band nearby can outweigh that state.", "The rest of the states lies in shells that aren't named, such as most elements' outer s, or in no orbital, as between the atoms. Most metals' empty p shells aren't projected on, so their neighbours' counts and shares take in part of that weight.", "The remaining notes are on the crystal's structure and ground state.", "In a chromate or an alkali metal's vanadate, the gap in r²SCAN can be too wide, as four were by 15 to 23% in our tests."], "structure": {"cell": {"a": 8.596, "b": 34.828, "c": 6.742}, "sites": [["Na", "16b", 0.0428, 0.2463, 0], ["Na", "16b", 0.0883, 0.344, 0.8089], ["Cr", "16b", 0.0136, 0.0621, 0.0653], ["O", "8a", 0, 0, 0.525], ["O", "16b", 0.0544, 0.3941, 0.5657], ["O", "16b", 0.1033, 0.0535, 0.2772], ["O", "16b", 0.1131, 0.3972, 0.0451], ["O", "16b", 0.1171, 0.2176, 0.2916], ["O", "16b", 0.1108, 0.3072, 0.1323], ["H", "16b", 0.0269, 0.0214, 0.4352], ["H", "16b", 0.0641, 0.1647, 0.7313], ["H", "16b", 0.0761, 0.1354, 0.9013]], "relaxed_in": "r²SCAN", "starting_structure": "a calculated one from the Materials Project"}, "values": {"filled_shells": {"Cr 3d": {"electrons_per_atom": 3.9, "centre_eV": -3.32, "lower_mark_eV": -3.9, "upper_mark_eV": -2.9}, "O 2p": {"electrons_per_atom": 4.9, "centre_eV": -2.02, "lower_mark_eV": -5.0, "upper_mark_eV": -0.3}, "H 1s": {"electrons_per_atom": 0.4, "centre_eV": -6.36, "lower_mark_eV": -7.0, "upper_mark_eV": -3.7}}, "shares_within_0.3_eV_of_the_valence_band_top_percent": {"O 2p": 99, "the rest": 1}, "shares_within_0.3_eV_of_the_conduction_band_bottom_percent": {"Cr 3d": 54, "O 2p": 39, "H 1s": 1, "the rest": 6}, "shares_of_the_highest_filled_state_percent": {"O 2p": 99, "the rest": 1}, "shares_of_the_lowest_empty_state_percent": {"Cr 3d": 54, "O 2p": 35, "H 1s": 2, "the rest": 9}}, "ground_state": {"method": "r²SCAN", "program": "our DFT code", "energy_above_hull_meV_per_atom": 0, "magnetic_order": "none"}, "run_times": {"this_property": ["Our DFT code, r²SCAN single point with density of states (46 atoms, 5×5×5 k-mesh, 11×11×11 k-mesh for the density of states): 4.3 min on 16 vCPUs (AMD EPYC)."]}}